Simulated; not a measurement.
{"formula": "NbPdTe5", "space_group": "Pnma", "property": "electric field gradients and quadrupole couplings", "method": {"name": "r²SCAN+rVV10", "program": "our DFT code", "known_error": "In our tests on 74 crystals, 83 quadrupole couplings of various elements lay typically 10% from the measured ones, and within 25% four times in five, though small ones can be far off."}, "notes": ["The gradients are for atoms at rest. Vzz is the tensor's principal value of largest size. A coupling is the size of eQVzz/h, for the isotope's tabulated quadrupole moment Q (Stone, IAEA, INDC(NDS)-0833, 2021). A site's number counts its element's sites in the structure's order.", "Spin–orbit coupling is left out, which can move the gradients at and beside Te. In our tests it moved some heavy elements' by next to nothing, and Bi's in Bi₂Se₃ by over half.", "The gradient at Pd is what is left of large parts that cancel. In our repeats of gradients over 0.3 × 10²¹ V/m² that passed our other checks, our DFT code's and VASP's sizes differed by over a quarter at 3 of 36 sites of Pd and 12 of 55 of Pt."], "structure": {"cell": {"a": 15.628, "b": 3.751, "c": 13.169}, "sites": [["Pd", "4c", 0.0896, 0.25, 0.2432], ["Nb", "4c", 0.1602, 0.25, 0.7482], ["Te", "4c", 0.2358, 0.25, 0.3545], ["Te", "4c", 0.3245, 0.25, 0.6371], ["Te", "4c", 0.3434, 0.25, 0.0857], ["Te", "4c", 0.4409, 0.25, 0.3632], ["Te", "4c", 0.4939, 0.25, 0.8502]], "relaxed_in": "r²SCAN+rVV10", "starting_structure": "a calculated one from the Materials Project"}, "values": {"sites": {"Pd": {"Vzz_1e21_V_per_m2": -1.9, "asymmetry": 0.38, "isotope": "105Pd", "quadrupole_coupling_size_MHz": 30.3, "highest_NQR_line_MHz": 8.84}, "Nb": {"Vzz_1e21_V_per_m2": -4.72, "asymmetry": 0.19, "Vzz_axis": "at 52° to its shortest bond (to Te)", "isotope": "93Nb", "quadrupole_coupling_size_MHz": 36.5, "highest_NQR_line_MHz": 6.07}, "Te1": {"Vzz_1e21_V_per_m2": 20.8, "asymmetry": 0.08}, "Te2": {"Vzz_1e21_V_per_m2": -21.9, "asymmetry": 0.25}, "Te3": {"Vzz_1e21_V_per_m2": -20.2, "asymmetry": 0.48}, "Te4": {"Vzz_1e21_V_per_m2": 22.3, "asymmetry": 0.31}, "Te5": {"Vzz_1e21_V_per_m2": -23.5, "asymmetry": 0.18}}}, "ground_state": {"method": "r²SCAN+rVV10", "program": "our DFT code", "energy_above_hull_meV_per_atom": 0, "magnetic_order": "none"}, "notes_on_the_results": {"notes": ["By Löwdin's projections, Nb's d orbitals hold 4.30 electrons, and dxy + dx²−y² − (dxz + dyz)/2 − dz² is −0.17, with z along the axis of Vzz. These counts move charge from anions to cations, so they compare only between sites with like neighbours, and to about 0.03 electron. A positive imbalance makes Vzz more positive, but uneven p orbitals, which aren't counted, often outweigh it.", "At Pd, Te1, Te2, Te3, Te4 and Te5, a coarser mesh of k-points may change the gradient by up to a quarter, or by 0.04 × 10²¹ V/m² where it is small."]}, "run_times": {"this_property": ["Our DFT code, r²SCAN+rVV10 single point with electric field gradients, 2 runs (28 atoms): 32 s (84 k-points) and 51 s (132 k-points) on 16 vCPUs (AMD EPYC).", "Our DFT code, r²SCAN+rVV10 single point (28 atoms, 120 k-points): 74 s on 16 vCPUs (AMD EPYC).", "Together these used 42 vCPU-minutes."]}}